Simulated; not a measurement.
{"material": "P6₃/mcm Zr₅Ge₃(10-10) on I4/mmm TiAl₃(001)", "family": "joints between two conductors", "design": {"substrate": "TiAl3", "film": "Zr5Ge3", "fit": 1}, "method": "One abrupt interface between two stoichiometric slabs in vacuum, at 0 K, with the film strained to the substrate. Indices are on the axes of each space group's standard setting. Each crystal was relaxed beforehand in r²SCAN+rVV10 in VASP. The learned potential PET-MAD ranked its faces and endings, and with D3 chose the arrangement, and but for magnetic metals and some other magnets set the film's thinning and inner displacements and each slab's far face, which DFT holds as they are. r²SCAN+rVV10 in our DFT code (PAW, 480 eV, dipole correction) relaxed up to 6 Å on each side of the interface, and the same atoms of each slab alone, for up to three pairs of endings. The values are those of the pair with the highest work of separation less the cost of its two cuts, which is the potential's less what the bare slabs gain in DFT.", "check_against_measurements": {"summary": "The works were compared with published values for 30 pairs. The 6 pairs of solid elements, whose values rest on estimated surface energies, were 0.27 J/m² off (root mean square), but the 24 of a metal on a carbide, nitride or boride, mostly measured as liquid drops and then raised by 28% (the median by which the solid metals' calculated surface energies exceed their liquids' measured surface tensions), were 1.3 J/m² too high on average, and their differences hardly beat predicting none (1.15 against 1.26 J/m²). The work functions of 41 faces, nearly all of elements, were 0.31 eV off, and 0.11 eV too low on average. Works between other compounds, and the distance, are unchecked. About a fifth of the library was added after this comparison: most of its magnets, ordered alloys and semimetals, every crystal of over 24 atoms, and those with Pr, Nd or a noble gas.", "properties": {"work of separation": {"bar": "missed, with an error in a change of 1.18 J/m², against a bar of 0.45 and 1.44 for predicting no change", "least_change_taken_as_resolved": "1.45 J/m²"}, "contact potential": {"bar": "missed, with an error in a change of 0.41 eV, against a bar of 0.30 and 0.82 for predicting no change", "least_change_taken_as_resolved": "0.45 eV"}}}, "warnings": ["Nothing tests how far the two crystals would react in time, or whether this interface could be grown. Other faces, endings or oxygen contents can give very different values."], "substrate": {"formula": "TiAl3", "space_group": "I4/mmm", "lattice_lengths_A": [3.816, 3.816, 8.548], "face": "(001)", "cells_in_the_ending": 1, "outer_planes_before_relaxing": "TiAl, Al₂ at 2.1 Å", "on_the_relaxed_bare_face": "each element's outermost atom lies at a depth of 0.0 Å for Al and 0.1 Å for Ti", "bare_work_function_eV": 4.33}, "film": {"formula": "Zr5Ge3", "space_group": "P6_3/mcm", "lattice_lengths_A": [8.062, 8.062, 5.594], "face": "(10-10)", "cells_in_the_ending": 1, "outer_planes_before_relaxing": "Ge₂, Zr₂ at 0.4 Å, Zr₂ at 0.9 Å, Zr₂Ge₂ at 2.7 Å", "on_the_relaxed_bare_face": "each element's outermost atom lies at a depth of 0.0 Å for Ge and 0.4 Å for Zr", "note": "The lattice lengths are the unstrained crystal's, and the bare levels the strained film's.", "bare_work_function_eV": 4.38}, "fit": "2 cells of Zr₅Ge₃(10-10) on 6 of TiAl₃(001), with [0001] along [110], in 87.4 Å² and 136 atoms; the film is strained by +0.4% and −3.5% in the plane and +0.8% along its normal", "values": {"work_of_separation_J_per_m2": 3.4, "shortest_distance_across_A": 2.71, "contact_potential_eV": 0.05}, "standard_errors": {"work_of_separation_J_per_m2": 0.05, "contact_potential_eV": 0.36, "shortest_distance_across_A": 0.02}, "definitions": {"work_of_separation_J_per_m2": "The energy to part the interface into two relaxed slabs, with the film still strained.", "shortest_distance_across_A": "The shortest distance between an atom of the substrate and one of the film.", "contact_potential_eV": "The film's work function less the substrate's, on the bare faces that join.", "standard_errors": "Rough allowances for tied endings, a field in a slab, charge in r²SCAN's bands or a semimetal's gap on the k-mesh. They aren't statistical, and leave out the method's own error."}, "search": ["the learned potential PET-MAD, with D3's dispersion, relaxed 48 placings of 6 pairs of endings, and has a work of separation of 3.55 J/m² for this one", "TiAl₃ ends, before relaxing and in one cell of its face, in TiAl, Al₂ at 2.1 Å", "Zr₅Ge₃ ends, before relaxing and in one cell of its face, in Ge₂, Zr₂ at 0.4 Å, Zr₂ at 0.9 Å, Zr₂Ge₂ at 2.7 Å"], "other_endings": ["in the same DFT with Zr₅Ge₃ ending in Zr₂, Zr₂ at 0.6 Å, Ge₂ at 0.9 Å, Ge₂ at 2.5 Å, which ranks 0.03 J/m² behind: contact potential −0.66 eV and work of separation 3.49 J/m², with a bare work function of 3.67 eV for Zr₅Ge₃ and Zr–Ti nearest across (its joined cell's furthest atom, of Ti, moved 0.49 Å)", "in the same DFT with TiAl₃ ending in Al₂, TiAl at 2.1 Å and Zr₅Ge₃ ending in Zr₂, Zr₂ at 0.6 Å, Ge₂ at 0.9 Å, Ge₂ at 2.5 Å, which ranks 0.14 J/m² behind: contact potential −0.55 eV and work of separation 3.36 J/m², with a bare work function of 4.22 eV for TiAl₃, a bare work function of 3.67 eV for Zr₅Ge₃ and Zr–Al nearest across (its joined cell's furthest atom, of Al, moved 0.33 Å)", "another pair of endings ties with the first, in this ranking or in the potential's alone, so its values could have come first"], "bonding": "shortest distance across 2.71 Å (Ge–Ti, the film's atom first); contacts within 1.17 times their covalent radii and 0.7 Å of both atoms' shortest: Ge–Ti 9.2 per nm² at 2.71–2.83 Å, Ge–Al 9.2 per nm² at 2.74–2.78 Å, Zr–Ti 9.2 per nm² at 2.86–3.25 Å, Zr–Al 9.2 per nm² at 2.87–3.15 Å", "structure": {"cell_A": [[3.816, 3.816, 0.0], [-11.447, 11.447, 0.0], [0.0, 0.0, 38.4]], "symbols": "Al Al Ti Al Al Al Ti Al Al Al Ti Al Al Al Ti Al Al Al Ti Al Al Al Ti Al Al Al Ti Al Al Al Ti Al Al Al Ti Al Al Al Ti Al Al Al Ti Al Al Al Ti Al Al Al Ti Al Al Al Ti Al Al Al Ti Al Al Al Ti Al Al Al Ti Al Al Al Ti Al Ge Ge Zr Zr Zr Zr Zr Zr Ge Ge Zr Zr Zr Zr Ge Ge Ge Ge Zr Zr Zr Zr Zr Zr Ge Ge Zr Zr Zr Zr Ge Ge Ge Ge Zr Zr Zr Zr Zr Zr Ge Ge Zr Zr Zr Zr Ge Ge Ge Ge Zr Zr Zr Zr Zr Zr Ge Ge Zr Zr Zr Zr Ge Ge", "substrate_atoms": 72, "positions_from_the_learned_potential_A": [[-5.73, 11.45, 6.7], [-3.82, 9.54, 6.71], [-3.81, 11.45, 8.74], [-5.72, 9.54, 8.8], [-3.82, 9.54, 10.89], [-5.72, 11.45, 10.89], [-5.72, 9.55, 13.0], [-7.63, 7.64, 13.02], [-5.71, 11.47, 15.16], [-3.81, 9.55, 15.11], [-7.62, 7.65, 17.23], [-5.74, 9.55, 17.15], [-9.54, 11.45, 6.7], [-7.63, 9.54, 6.71], [-7.63, 11.45, 8.74], [-5.72, 13.35, 8.8], [-7.63, 9.54, 10.89], [-9.54, 11.45, 10.89], [-9.54, 9.54, 13.01], [-7.63, 11.45, 13.04], [-9.55, 11.42, 15.16], [-7.63, 9.55, 15.15], [-7.63, 11.45, 17.32], [-9.54, 9.54, 17.43], [-1.91, 7.63, 6.7], [0.0, 5.72, 6.71], [0.0, 7.63, 8.74], [-1.91, 5.72, 8.8], [-0.0, 5.72, 10.89], [-1.91, 7.63, 10.89], [-1.91, 5.72, 13.01], [-0.0, 7.63, 13.04], [-1.9, 7.63, 15.15], [-0.03, 5.71, 15.16], [-0.0, 7.63, 17.32], [-1.91, 5.72, 17.43], [-5.73, 7.63, 6.7], [-3.82, 5.72, 6.71], [-3.81, 7.63, 8.74], [-1.91, 9.54, 8.8], [-3.82, 5.72, 10.89], [-5.72, 7.63, 10.89], [-5.72, 5.73, 13.0], [-3.81, 7.63, 13.02], [-5.72, 7.63, 15.11], [-3.79, 5.73, 15.16], [-3.8, 7.65, 17.23], [-1.9, 9.52, 17.15], [1.91, 3.82, 6.7], [-7.63, 13.36, 6.71], [-7.63, 15.26, 8.74], [1.91, 1.91, 8.8], [-7.63, 13.35, 10.89], [1.91, 3.82, 10.89], [-9.54, 13.35, 13.0], [-7.64, 15.25, 13.02], [1.9, 3.81, 15.11], [-7.63, 13.34, 15.15], [3.8, 3.8, 17.23], [-9.52, 13.35, 17.15], [-1.91, 3.82, 6.7], [0.0, 1.91, 6.71], [0.0, 3.81, 8.74], [1.91, 5.72, 8.8], [-0.0, 1.91, 10.89], [-1.91, 3.82, 10.89], [1.9, 5.72, 13.0], [-0.01, 3.81, 13.02], [-1.92, 3.82, 15.15], [-0.0, 1.9, 15.11], [-0.02, 3.8, 17.23], [-1.92, 1.93, 17.16], [-2.71, 8.43, 31.7], [-6.83, 8.74, 31.69], [-3.82, 3.82, 31.36], [-1.91, 5.72, 31.36], [-4.99, 6.9, 30.85], [-4.55, 10.27, 30.84], [-2.4, 8.12, 28.98], [-7.14, 9.05, 28.97], [-6.03, 11.76, 29.02], [-3.51, 5.42, 29.02], [-4.54, 10.27, 27.23], [-5.0, 6.91, 27.23], [-9.53, 9.54, 26.66], [-7.63, 11.45, 26.66], [-6.83, 8.74, 26.28], [-2.71, 8.44, 26.28], [-5.57, 11.3, 24.68], [-3.97, 5.88, 24.68], [-6.67, 6.68, 24.31], [-4.76, 8.59, 24.31], [-7.87, 9.77, 23.75], [-1.67, 7.4, 23.76], [-5.28, 10.98, 21.97], [-4.27, 6.17, 21.97], [-3.16, 8.86, 21.98], [-6.4, 8.29, 21.98], [-1.74, 7.45, 20.02], [-7.81, 9.71, 20.02], [-2.84, 10.45, 19.7], [-4.81, 8.61, 19.7], [-3.94, 5.87, 19.24], [-5.58, 11.32, 19.24], [-8.43, 14.15, 31.7], [-1.11, 3.01, 31.69], [-9.54, 9.54, 31.36], [-7.63, 11.44, 31.36], [0.73, 1.18, 30.85], [1.18, 4.55, 30.84], [-8.12, 13.85, 28.98], [-1.42, 3.33, 28.97], [-0.3, 6.03, 29.02], [-9.23, 11.14, 29.02], [1.18, 4.54, 27.23], [0.73, 1.18, 27.23], [-3.81, 3.82, 26.66], [-1.9, 5.73, 26.66], [-1.1, 3.02, 26.28], [-8.43, 14.16, 26.28], [0.16, 5.57, 24.68], [-9.69, 11.6, 24.68], [-0.95, 0.95, 24.31], [0.96, 2.86, 24.31], [-2.14, 4.05, 23.76], [-7.39, 13.13, 23.76], [0.46, 5.28, 21.97], [-9.98, 11.91, 21.97], [2.59, 3.16, 21.98], [-0.65, 2.59, 21.98], [-7.44, 13.19, 20.02], [-2.08, 4.0, 20.01], [-0.97, 1.0, 19.7], [1.0, 2.85, 19.7], [-9.68, 11.58, 19.24], [0.13, 5.58, 19.24]], "relaxed_positions_A": [[-5.73, 11.45, 6.7], [-3.82, 9.54, 6.71], [-3.81, 11.45, 8.74], [-5.72, 9.54, 8.8], [-3.82, 9.54, 10.89], [-5.72, 11.45, 10.89], [-5.72, 9.55, 13.01], [-7.63, 7.64, 13.03], [-5.72, 11.48, 15.16], [-3.81, 9.54, 15.11], [-7.62, 7.64, 17.25], [-5.75, 9.53, 17.17], [-9.54, 11.45, 6.7], [-7.63, 9.54, 6.71], [-7.63, 11.45, 8.74], [-5.72, 13.35, 8.8], [-7.63, 9.54, 10.89], [-9.54, 11.45, 10.89], [-9.54, 9.54, 13.02], [-7.63, 11.45, 13.05], [-9.54, 11.42, 15.16], [-7.63, 9.55, 15.15], [-7.63, 11.45, 17.34], [-9.54, 9.54, 17.44], [-1.91, 7.63, 6.7], [0.0, 5.72, 6.71], [0.0, 7.63, 8.74], [-1.91, 5.72, 8.8], [-0.0, 5.72, 10.89], [-1.91, 7.63, 10.89], [-1.91, 5.72, 13.02], [-0.0, 7.63, 13.05], [-1.9, 7.63, 15.15], [-0.03, 5.72, 15.16], [-0.0, 7.63, 17.34], [-1.91, 5.72, 17.44], [-5.73, 7.63, 6.7], [-3.82, 5.72, 6.71], [-3.81, 7.63, 8.74], [-1.91, 9.54, 8.8], [-3.82, 5.72, 10.89], [-5.72, 7.63, 10.89], [-5.72, 5.73, 13.01], [-3.81, 7.64, 13.03], [-5.72, 7.64, 15.11], [-3.79, 5.73, 15.16], [-3.81, 7.65, 17.25], [-1.92, 9.51, 17.17], [1.91, 3.82, 6.7], [-7.63, 13.36, 6.71], [-7.63, 15.26, 8.74], [1.91, 1.91, 8.8], [-7.63, 13.35, 10.89], [1.91, 3.82, 10.89], [-9.55, 13.35, 13.01], [-7.64, 15.25, 13.03], [1.9, 3.81, 15.11], [-7.63, 13.34, 15.15], [3.8, 3.81, 17.26], [-9.51, 13.36, 17.17], [-1.91, 3.82, 6.7], [0.0, 1.91, 6.71], [0.0, 3.81, 8.74], [1.91, 5.72, 8.8], [-0.0, 1.91, 10.89], [-1.91, 3.82, 10.89], [1.9, 5.72, 13.01], [-0.01, 3.81, 13.03], [-1.92, 3.82, 15.15], [-0.0, 1.9, 15.11], [-0.0, 3.8, 17.26], [-1.9, 1.94, 17.17], [-2.71, 8.43, 31.74], [-6.84, 8.74, 31.74], [-3.82, 3.82, 31.41], [-1.91, 5.72, 31.41], [-4.99, 6.9, 30.9], [-4.55, 10.27, 30.89], [-2.4, 8.12, 29.02], [-7.15, 9.05, 29.02], [-6.03, 11.76, 29.06], [-3.51, 5.42, 29.07], [-4.54, 10.27, 27.27], [-5.0, 6.91, 27.27], [-9.54, 9.54, 26.7], [-7.63, 11.45, 26.7], [-6.83, 8.74, 26.32], [-2.71, 8.44, 26.32], [-5.57, 11.3, 24.73], [-3.97, 5.88, 24.73], [-6.68, 6.68, 24.35], [-4.77, 8.59, 24.35], [-7.86, 9.77, 23.8], [-1.68, 7.4, 23.8], [-5.28, 10.97, 22.02], [-4.3, 6.17, 22.02], [-3.18, 8.86, 22.03], [-6.4, 8.27, 22.03], [-1.75, 7.45, 20.08], [-7.81, 9.7, 20.08], [-2.82, 10.43, 19.74], [-4.83, 8.63, 19.74], [-3.93, 5.86, 19.29], [-5.58, 11.33, 19.29], [-8.43, 14.15, 31.74], [-1.12, 3.02, 31.74], [-9.54, 9.54, 31.41], [-7.63, 11.45, 31.41], [0.73, 1.18, 30.9], [1.17, 4.55, 30.89], [-8.12, 13.85, 29.02], [-1.42, 3.33, 29.02], [-0.31, 6.03, 29.06], [-9.23, 11.14, 29.07], [1.18, 4.54, 27.27], [0.72, 1.18, 27.27], [-3.82, 3.82, 26.7], [-1.91, 5.73, 26.7], [-1.11, 3.02, 26.32], [-8.43, 14.16, 26.32], [0.15, 5.57, 24.73], [-9.69, 11.6, 24.73], [-0.95, 0.96, 24.35], [0.95, 2.86, 24.35], [-2.14, 4.05, 23.8], [-7.4, 13.13, 23.8], [0.48, 5.28, 22.02], [-9.99, 11.93, 22.02], [2.59, 3.18, 22.03], [-0.63, 2.59, 22.03], [-7.45, 13.19, 20.08], [-2.07, 3.99, 20.08], [-1.0, 1.02, 19.74], [1.02, 2.82, 19.74], [-9.68, 11.57, 19.29], [0.12, 5.58, 19.29]], "largest_force_eV_per_A": 0.008}, "run_times": ["structure search with the learned potential PET-MAD and D3 (136 atoms): 286 s on 16 vCPUs (AMD EPYC).", "r²SCAN+rVV10 relaxation of a slab in our DFT code, 7 runs (64 to 136 atoms): 53 to 382 s each on 16 vCPUs (AMD EPYC, Intel Xeon).", "r²SCAN+rVV10 single point of a slab in our DFT code, 7 runs (64 to 136 atoms): 28 to 551 s each on 16 vCPUs (AMD EPYC, Intel Xeon)."]}